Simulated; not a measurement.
{"formula": "Cs2PaU3O12", "space_group": "R-3m", "property": "magnetic ordering temperature, exchange couplings and magnons", "method": {"name": "r²SCAN linear response, with a classical Monte Carlo", "program": "The DFT code and UppASD 6.0.2", "known_error": "Our tests had too few crystals with such spins to give its error, but a weak ferromagnet's temperature can be over ten times too high."}, "notes": ["These values belong to the calculated collinear order, which may well not be the real one, and another order would have others.", "The spins are turned slightly, with all the electrons free to relax, and the energy is mapped on E = −Σ J e·e over pairs of unit vectors, so a positive J favours parallel spins.", "The response is on a k-mesh of 343 points, with 192 empty bands and a smearing of 0.1 eV.", "The Curie–Weiss temperature is much rougher than an ordering temperature, and can have the wrong sign where couplings compete.", "The remaining notes are on the crystal's structure and ground state.", "Few compounds of Pa have been made, so a missing competing phase is likelier than usual.", "r²SCAN can give a metal moments that are too large, or that the real one lacks, and can choose the wrong order."], "caution": "Some of these results are doubtful; see the notes after them.", "values": {"curie_temperature_K": null}, "structure": {"cell": {"a": 7.938, "c": 19.436}, "sites": [["Cs", "6c", 0, 0, 0.3764], ["Pa", "3a", 0, 0, 0], ["U", "9d", 0.5, 0, 0.5], ["O", "18h", 0.1268, 0.8732, 0.1866], ["O", "18h", 0.1303, 0.8697, 0.9369]], "relaxed_in": "r²SCAN", "starting_structure": "a calculated one from the Alexandria database"}, "ground_state": {"method": "r²SCAN", "program": "dft", "energy_above_hull_meV_per_atom": 10, "magnetic_order": "ferromagnetic", "kind_of_order_is_decided_in_this_method": false}, "notes_on_the_results": {"notes": ["Because of the f moments of U, none of the figures below is given as a value.", "An oxide or a halide without a gap is often a false metal, whose couplings can be far from the real crystal's.", "In this calculation it is a metal. Its spins are U 0.33 μB, with what they induce around them. Spin–orbit coupling is left out, and the functional describes the f moments of U badly, so what follows may be far from the truth.", "The chief couplings in meV, each with the first atom's number of such neighbours: U–U +1.38 (4 at 3.97 Å).", "All of one atom's couplings add up to: U +5.54 meV. The model fades them out between 7 and 14 Å, and each sum is of the faded ones, though the chief couplings are given whole.", "This order isn't quite stable in the model, but cooling it in UppASD finds nothing that is lower by a thousandth of its energy.", "In a classical Monte Carlo (UppASD) it orders at 8.3 K, against 21 K in mean field. In one direction its order has next to no stiffness, since its layers or chains are hardly coupled or since couplings cancel, and a lone layer or chain of such spins never quite orders. So the Monte Carlo's figure is only an estimate: the temperature at which the order spreads across the finite sample that was simulated, or across one of its layers. Whether and where the real crystal orders would depend on its anisotropy and on quantum fluctuations, which are left out. The Curie–Weiss temperature is +21 K.", "Magnons, by UppASD's linear spin-wave theory without anisotropy: their band is 50 meV wide, and some spins twist almost freely, at least in one direction, so no stiffness is given for the long waves. The higher magnons would be broadened by the electrons' spin flips. The model holds these small moments at a fixed size, so its magnons may be far off.", "The remaining notes are on the crystal's structure and ground state.", "The magnetic order is undecided, since the lowest states are too close to rank with confidence.", "The ground state's Fermi level lies less than 0.1 eV above a gap of about 1.9 eV, with 1 electron between them for every 18 atoms, and about 0.1 eV below a gap of about 0.7 eV, with 2 holes between them for every 18 atoms. r²SCAN puts the filled 5f levels of protactinium and uranium too high and the empty ones too low, which can close a gap, and then makes its magnetic order unreliable. Such salts are usually insulators, so the real crystal may well have a gap."]}, "run_times": {"this_property": ["r²SCAN single point (18 atoms, 50 k-points, spin-polarised, light settings): 41 s on 4 vCPUs (Intel Xeon).", "r²SCAN single point with exchange couplings (18 atoms, 7×7×7 k-mesh, spin-polarised): 44 min on 16 vCPUs (Intel Xeon).", "UppASD, classical Heisenberg Monte Carlo temperature scan with the model's ground state and spin waves (3 spins and 147 couplings per cell, supercells of some thousands of spins): 47 s on 16 vCPUs (AMD EPYC).", "Together these used 12 vCPU-hours."]}}